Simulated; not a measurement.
{"formula": "C10H5Cl4NS2", "space_group": "P2_1", "property": "electric field gradients and quadrupole couplings", "method": {"name": "r²SCAN+rVV10", "program": "dft", "known_error": "In our tests on 74 crystals, 83 quadrupole couplings of various elements lay typically 10% from the measured ones, and within 25% four times in five, though small ones can be far off."}, "notes": ["The gradients are for atoms at rest. Vzz is the tensor's principal value of largest size. A coupling is the size of eQVzz/h, for the isotope's tabulated quadrupole moment Q (Stone, IAEA, INDC(NDS)-0833, 2021). A site's number counts its element's sites in the structure's order.", "Our tests had no ²H, and no ¹⁴N in a molecule. Where water or a CH₃, NH₃ or NH₄ group turns, a measured coupling is an average, and can be far smaller.", "The remaining notes are on the crystal's structure and ground state.", "In a crystal of molecules, the gap in r²SCAN+rVV10 was typically 35 to 45% narrower than by G₀W₀ in our tests."], "values": {"sites": {"C1": {"Vzz_1e21_V_per_m2": 2.36, "asymmetry": 0.51}, "C2": {"Vzz_1e21_V_per_m2": -1.68, "asymmetry": 0.63}, "C3": {"Vzz_1e21_V_per_m2": 2.79, "asymmetry": 0.05}, "C4": {"Vzz_1e21_V_per_m2": 2.91, "asymmetry": 0.06}, "C5": {"Vzz_1e21_V_per_m2": -2.23, "asymmetry": 0.06}, "C6": {"Vzz_1e21_V_per_m2": 1.07, "asymmetry": 0.51}, "C7": {"Vzz_1e21_V_per_m2": 2.49, "asymmetry": 0.23}, "C8": {"Vzz_1e21_V_per_m2": 2.57, "asymmetry": 0.25}, "C9": {"Vzz_1e21_V_per_m2": -1.64, "asymmetry": 0.15}, "C10": {"Vzz_1e21_V_per_m2": -3.52, "asymmetry": 0.68}, "H1": {"Vzz_1e21_V_per_m2": 2.88, "asymmetry": 0.07, "isotope": "2H", "quadrupole_coupling_size_MHz": 0.199, "highest_NQR_line_MHz": 0.153}, "H2": {"Vzz_1e21_V_per_m2": 2.87, "asymmetry": 0.04, "isotope": "2H", "quadrupole_coupling_size_MHz": 0.198, "highest_NQR_line_MHz": 0.151}, "H3": {"Vzz_1e21_V_per_m2": 2.86, "asymmetry": 0.08, "isotope": "2H", "quadrupole_coupling_size_MHz": 0.197, "highest_NQR_line_MHz": 0.152}, "H4": {"Vzz_1e21_V_per_m2": 2.9, "asymmetry": 0.06, "isotope": "2H", "quadrupole_coupling_size_MHz": 0.2, "highest_NQR_line_MHz": 0.153}, "H5": {"Vzz_1e21_V_per_m2": 2.88, "asymmetry": 0.06, "isotope": "2H", "quadrupole_coupling_size_MHz": 0.199, "highest_NQR_line_MHz": 0.152}, "N": {"Vzz_1e21_V_per_m2": -8.66, "asymmetry": 0.14, "isotope": "14N", "quadrupole_coupling_size_MHz": 4.28, "highest_NQR_line_MHz": 3.36}, "S1": {"Vzz_1e21_V_per_m2": 14.6, "asymmetry": 0.19, "isotope": "33S", "quadrupole_coupling_size_MHz": 24.4, "highest_NQR_line_MHz": 12.3}, "S2": {"Vzz_1e21_V_per_m2": -29.2, "asymmetry": 0.63, "isotope": "33S", "quadrupole_coupling_size_MHz": 48.9, "highest_NQR_line_MHz": 26.0}, "Cl1": {"Vzz_1e21_V_per_m2": 40.1, "asymmetry": 0.03, "Vzz_axis": "towards a neighbouring C", "isotope": "35Cl", "quadrupole_coupling_size_MHz": 79.2, "highest_NQR_line_MHz": 39.6}, "Cl2": {"Vzz_1e21_V_per_m2": 39.1, "asymmetry": 0.03, "Vzz_axis": "towards a neighbouring C", "isotope": "35Cl", "quadrupole_coupling_size_MHz": 77.3, "highest_NQR_line_MHz": 38.7}, "Cl3": {"Vzz_1e21_V_per_m2": 39.8, "asymmetry": 0.03, "Vzz_axis": "towards a neighbouring C", "isotope": "35Cl", "quadrupole_coupling_size_MHz": 78.6, "highest_NQR_line_MHz": 39.3}, "Cl4": {"Vzz_1e21_V_per_m2": 34.4, "asymmetry": 0.12, "Vzz_axis": "towards a neighbouring C", "isotope": "35Cl", "quadrupole_coupling_size_MHz": 67.9, "highest_NQR_line_MHz": 34.0}}}, "structure": {"cell": {"a": 10.168, "b": 6.011, "c": 10.559, "beta": 101.89}, "sites": [["C", "2a", 0.0636, 0, 0.37], ["C", "2a", 0.0686, 0.491, 0.7166], ["C", "2a", 0.1179, 0.8149, 0.4427], ["C", "2a", 0.1382, 0.1972, 0.382], ["C", "2a", 0.1472, 0.3028, 0.7471], ["C", "2a", 0.2407, 0.6408, 0.8502], ["C", "2a", 0.2431, 0.8255, 0.5247], ["C", "2a", 0.2631, 0.2104, 0.4643], ["C", "2a", 0.2585, 0.8753, 0.0779], ["C", "2a", 0.3146, 0.0237, 0.535], ["H", "2a", 0.0617, 0.6609, 0.4369], ["H", "2a", 0.0974, 0.3397, 0.3242], ["H", "2a", 0.1261, 0.133, 0.7154], ["H", "2a", 0.2844, 0.6825, 0.5817], ["H", "2a", 0.3215, 0.362, 0.4719], ["N", "2a", 0.1238, 0.6818, 0.7754], ["S", "2a", 0.2915, 0.3669, 0.8523], ["S", "2a", 0.3453, 0.8351, 0.9437], ["Cl", "2a", 0.1003, 1.009, 0.0304], ["Cl", "2a", 0.2328, 0.618, 0.1538], ["Cl", "2a", 0.3695, 0.0494, 0.1871], ["Cl", "2a", 0.47, 0.0395, 0.6399]], "relaxed_in": "r²SCAN+rVV10", "starting_structure": "a measured one from the Crystallography Open Database"}, "ground_state": {"method": "r²SCAN+rVV10", "program": "dft", "energy_above_hull_meV_per_atom": 298, "magnetic_order": "none"}, "notes_on_the_results": {"notes": ["By Löwdin's projections, Cl1's p orbital along the axis of Vzz holds 1.22 electrons, and the two across it 1.94 each on average; Cl2's p orbital along the axis of Vzz holds 1.23 electrons, and the two across it 1.94 each on average; Cl3's p orbital along the axis of Vzz holds 1.22 electrons, and the two across it 1.94 each on average. These counts move charge from anions to cations, so they compare only between sites with like neighbours, and to about 0.03 electron. In our tests such counts followed large changes of a gradient, but not always those of about 10%.", "The remaining notes are on the crystal's structure and ground state.", "Its volume ends 6% smaller than in the measured structure from which it began. The calculation leaves out thermal and zero-point expansion."]}, "run_times": {"this_property": ["r²SCAN+rVV10 single point with electric field gradients (44 atoms, 60 k-points): 20 s on 16 vCPUs (AMD EPYC).", "r²SCAN+rVV10 single point (44 atoms, 60 k-points): 95 s on 16 vCPUs (Intel Xeon).", "Together these used 31 vCPU-minutes."]}}